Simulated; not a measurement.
{"material": "amorphous Sn₇₆In₂₄ oxide", "family": "amorphous oxide semiconductors", "design": {"base": "Sn", "second": "In", "second_percent": 24, "third": null, "third_percent": 0, "fourth": null, "fourth_percent": 0}, "nominal_atomic_percent": {"In": 8.33, "O": 65.28, "Sn": 26.39}, "method": "One cell of this glass, which learned potentials quenched from the melt and DFT then relaxed. One cell's values scatter about the glass's. Springs kept the hot anions from pairing. So fast a quench leaves more disorder than a real glass has, and the composition may really crystallise or unmix. VASP then calculated the cells in r²SCAN+rVV10 at one k-point, without spin. A cell counts as relaxed if no force is over 0.15 eV/Å. A learned potential proposes how the ions follow a strain or a field, and directions in which it slides are pinned. That can leave one cell's modulus a fifth too high. The moduli are Voigt's averages, an upper bound. Neighbours are counted within 1.32 times the cation's usual distance to its three nearest anions, and their means are over the cations. The mean bond length averages each kind of bond's median. The formation energy is from the elements' crystals and molecules, whose runs had their own cutoff and k-meshes, with no correction. The electrons' responses are plain r²SCAN's. ε∞ is from our DFT code, by perturbation theory on a 3×3×3 mesh, with the cells as VASP had relaxed them. The ions' part of κ is VASP's, with Born charges from a finite field at one k-point. The spectrum is VASP's, of independent electrons on a 3×3×3 mesh, with the empty bands raised by HSE06's shift. Tauc's line is fitted where α is 30,000 to 200,000 per cm, and no gap is given where it ends well below the cells' lowest transitions. The index is at 633 nm, from our DFT code's ε∞, with that spectrum's dispersion.", "check_against_measurements": {"summary": "Against measurements on dense films and bulk glasses of oxides and oxynitrides, this method's mean error, and its root-mean-square error in a change, were: density 1% low and 5% (45 cases); Young's modulus 18% low and 21% (29 cases); index 1% high and 3% (34 cases); dielectric constant κ 3% low and 37% (76 cases); Tauc gap 13% low and 23% (31 cases, and 1 with no value). Over amorphous materials of all sorts, they were 1% high and 2% for 50 bond lengths, and 1% high and 13% for 53 coordination numbers. No formation energy or thermal conductivity was compared. Those cases had ε∞ from VASP's finite field at one k-point, so the index and κ with our DFT code's ε∞ haven't been compared with measurements.", "properties": {"density": {"bar": "met", "least_change_taken_as_resolved": "12%"}, "Young's modulus": {"bar": "missed, with an error in a change of 21% (23% among films), against a bar of 11% and 64% for predicting no change", "least_change_taken_as_resolved": "26%"}, "refractive index": {"bar": "missed, with an error in a change of 4.1% among films, against a bar of 3.5% and 19% for predicting no change", "least_change_taken_as_resolved": "7%"}, "dielectric constant κ": {"bar": "missed, with an error in a change of 37% (45% among films), against a bar of 15% and 90% for predicting no change", "least_change_taken_as_resolved": "57%"}, "mean bond length": {"bar": "missed, with an error in a change of 2.7% among films, against a bar of 2% and 22% for predicting no change", "least_change_taken_as_resolved": "4%"}, "mean coordination number": {"bar": "missed, with an error in a change of 13% (15% among films), against a bar of 10% and 69% for predicting no change", "least_change_taken_as_resolved": "17%"}}}, "atoms_in_the_cell": {"In": 8, "O": 64, "Sn": 26}, "density_g_per_cm3": 6.924, "youngs_modulus_gpa": 138.963, "mean_coordination": 6.059, "mean_bond_length_angstrom": 2.097, "formation_energy_ev_per_atom": -1.758, "static_dielectric_constant": 16.262, "refractive_index": 2.215, "tauc_gap_ev": 2.071, "bulk_modulus_gpa": 112.543, "shear_modulus_gpa": 53.687, "electronic_dielectric_constant": 4.603, "hse06_gap_between_levels_at_gamma_ev": 1.857, "failures": [], "structure_from_the_learned_potential": {"cubic_cell_side_angstrom": 10.665, "positions_angstrom": {"In": [[4.673, 1.512, 7.111], [6.43, 4.6, 8.129], [6.453, 6.237, 4.984], [4.159, 7.63, 2.688], [1.883, 2.535, 5.105], [9.397, 2.616, 8.287], [4.477, 8.749, 7.18], [2.898, 9.259, 10.579]], "O": [[3.175, 9.485, 5.045], [8.162, 8.895, 0.174], [8.069, 3.912, 9.282], [9.072, 9.575, 8.316], [5.693, 1.423, 9.021], [5.954, 10.513, 6.834], [0.136, 1.526, 7.041], [4.514, 6.307, 4.183], [2.899, 7.311, 6.491], [6.192, 8.901, 8.86], [1.21, 2.141, 9.274], [2.654, 2.298, 7.167], [0.12, 7.015, 6.326], [2.06, 4.945, 10.112], [3.56, 6.366, 1.003], [3.583, 8.052, 9.078], [10.062, 7.288, 9.262], [4.968, 4.302, 2.35], [6.461, 0.358, 0.537], [1.449, 4.518, 6.268], [10.509, 4.43, 8.508], [3.515, 3.874, 4.74], [10.294, 5.918, 3.625], [9.337, 0.964, 4.745], [5.868, 8.153, 5.727], [5.453, 5.641, 6.637], [3.203, 9.359, 1.968], [8.509, 6.505, 5.546], [10.261, 2.319, 0.826], [2.032, 7.46, 3.543], [9.935, 7.904, 1.879], [4.058, 3.364, 10.41], [6.606, 1.196, 4.422], [3.217, 0.648, 10.656], [1.493, 0.802, 3.779], [0.997, 10.201, 9.655], [8.543, 0.35, 2.143], [7.741, 5.914, 0.464], [4.402, 1.565, 2.347], [7.83, 6.488, 8.423], [10.443, 5.319, 0.879], [0.81, 9.7, 6.731], [8.616, 1.136, 9.699], [8.392, 9.129, 5.967], [6.752, 3.85, 4.163], [1.344, 7.88, 0.327], [0.169, 3.401, 4.205], [6.611, 2.943, 0.896], [8.958, 3.798, 6.305], [3.482, 10.492, 7.868], [10.481, 8.987, 4.279], [8.676, 3.528, 2.258], [3.948, 1.417, 4.936], [3.429, 4.954, 7.911], [5.4, 9.705, 3.33], [6.129, 3.001, 6.707], [0.392, 10.37, 1.379], [5.515, 5.879, 9.588], [7.806, 9.011, 3.513], [5.765, 8.083, 1.123], [1.911, 2.727, 1.676], [7.357, 6.349, 3.092], [8.163, 1.228, 7.125], [1.779, 5.021, 2.5]], "Sn": [[7.023, 4.676, 2.009], [9.328, 5.461, 9.856], [1.665, 0.529, 7.95], [6.615, 9.846, 5.023], [3.483, 0.012, 3.469], [5.027, 2.813, 3.843], [3.554, 5.531, 5.872], [6.937, 9.59, 1.8], [3.548, 6.173, 9.585], [8.279, 1.873, 0.88], [6.757, 7.423, 10.112], [9.081, 7.678, 7.344], [0.081, 3.797, 2.22], [10.303, 0.043, 3.225], [10.317, 5.079, 5.486], [0.968, 6.785, 1.973], [1.31, 1.276, 0.417], [7.167, 0.011, 8.697], [9.038, 7.472, 3.685], [3.201, 4.32, 1.264], [7.726, 2.474, 5.453], [1.55, 8.33, 5.331], [9.652, 10.601, 6.474], [4.979, 1.71, 0.276], [1.794, 3.882, 8.347], [10.221, 8.87, 10.607]]}}, "structure_relaxed_by_dft": {"cubic_cell_side_angstrom": 10.645, "positions_angstrom": {"In": [[4.665, 1.51, 7.097], [6.426, 4.567, 8.126], [6.438, 6.21, 4.978], [4.151, 7.62, 2.695], [1.869, 2.519, 5.104], [9.397, 2.606, 8.277], [4.478, 8.715, 7.167], [2.91, 9.242, 10.54]], "O": [[3.177, 9.451, 5.025], [8.144, 8.878, 0.169], [8.068, 3.878, 9.295], [9.07, 9.556, 8.302], [5.689, 1.446, 8.995], [5.949, 10.498, 6.812], [0.152, 1.532, 7.001], [4.494, 6.287, 4.184], [2.887, 7.288, 6.491], [6.195, 8.878, 8.822], [1.184, 2.142, 9.258], [2.655, 2.292, 7.169], [0.123, 7.006, 6.322], [2.038, 4.936, 10.1], [3.553, 6.349, 1.013], [3.605, 8.017, 9.062], [10.037, 7.274, 9.24], [4.956, 4.285, 2.353], [6.422, 0.344, 0.511], [1.45, 4.514, 6.256], [10.493, 4.441, 8.472], [3.514, 3.848, 4.745], [10.267, 5.886, 3.616], [9.301, 0.962, 4.73], [5.861, 8.132, 5.706], [5.444, 5.63, 6.645], [3.188, 9.344, 1.954], [8.493, 6.488, 5.532], [10.24, 2.331, 0.831], [2.019, 7.449, 3.533], [9.913, 7.887, 1.86], [4.042, 3.373, 10.381], [6.587, 1.211, 4.4], [3.204, 0.659, 10.628], [1.473, 0.792, 3.769], [0.992, 10.183, 9.625], [8.509, 0.374, 2.133], [7.73, 5.904, 0.467], [4.391, 1.567, 2.339], [7.814, 6.457, 8.396], [10.429, 5.305, 0.874], [0.824, 9.69, 6.706], [8.614, 1.117, 9.688], [8.368, 9.116, 5.959], [6.745, 3.862, 4.163], [1.348, 7.87, 0.307], [0.152, 3.381, 4.212], [6.586, 2.94, 0.895], [8.939, 3.799, 6.312], [3.482, 10.457, 7.864], [10.452, 8.965, 4.27], [8.652, 3.538, 2.261], [3.936, 1.396, 4.936], [3.429, 4.934, 7.901], [5.39, 9.697, 3.313], [6.126, 2.996, 6.684], [0.376, 10.354, 1.366], [5.511, 5.852, 9.579], [7.806, 9.011, 3.496], [5.742, 8.07, 1.112], [1.906, 2.717, 1.696], [7.326, 6.359, 3.072], [8.156, 1.229, 7.114], [1.77, 5.013, 2.515]], "Sn": [[6.997, 4.675, 2.004], [9.316, 5.448, 9.838], [1.668, 0.525, 7.937], [6.601, 9.828, 5.003], [3.464, 0.015, 3.456], [5.027, 2.794, 3.85], [3.55, 5.512, 5.868], [6.92, 9.576, 1.785], [3.547, 6.14, 9.579], [8.264, 1.893, 0.866], [6.741, 7.405, 10.089], [9.06, 7.663, 7.328], [0.069, 3.808, 2.238], [10.263, 0.037, 3.209], [10.297, 5.073, 5.486], [0.978, 6.776, 1.95], [1.3, 1.282, 0.423], [7.155, 0.018, 8.676], [9.016, 7.45, 3.658], [3.191, 4.306, 1.282], [7.724, 2.472, 5.439], [1.55, 8.307, 5.323], [9.643, 10.579, 6.453], [4.962, 1.716, 0.268], [1.791, 3.877, 8.338], [10.201, 8.863, 10.567]]}}, "run_times": ["r²SCAN response to a field in our DFT code, 4 runs (98 atoms): 26 to 35 s each on one H100."]}